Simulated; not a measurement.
{"fragment": "IrCl(CO)3", "formula": "IrC3O3Cl", "face": "Ir(111)", "about": "Part of a network of reactions for the thermal atomic layer deposition of Ir on itself. The slab was cut from the crystal at rev-vdW-DF2's lattice (a = 3.859 Å), and is 11.1 Å thick, with its lowest 67% of atoms held. In rev-vdW-DF2's tests of this slab with Cl, CO and an adatom, a finer k-mesh than the energies' moved an energy of adsorption by up to 0.02 eV (1.0%), a wider cell (where the site was the same) by 0.05 eV (2.3%), and more held layers by 0.06 eV (2.9%), where the percentages are of those energies' mean size.", "method": "Plane-wave PAW DFT. rev-vdW-DF2 made the structures and vibrations, from starts that learned potentials proposed, and r²SCAN+rVV10, optB88-vdW and RPBE are single points on those structures. optB88-vdW is close kin to rev-vdW-DF2, so their agreement shows little, and RPBE has no dispersion, so it binds large fragments too weakly. A star marks what is adsorbed. Each fragment is alone in its cell on a clean face, where a film that grows is crowded and rough. Energies are electronic, with no zero-point energy unless they say so. The slab is Ir96, with its lowest 64 atoms held, in a cell of 1.03 nm² by 30 Å, with a dipole correction. Its k-mesh is 2×2 shifted for structures and 3×3 shifted for energies, which are extrapolated from a Gaussian smearing of 0.2 eV. Each energy had a search for lower electronic states. rev-vdW-DF2's also tested for a magnet, and the other methods have spin only where it found one. Free molecules and solids were relaxed in rev-vdW-DF2 too, in cells and meshes of their own, and each method has one cutoff for them and the slab. Atoms count as bonded within 1.22 times the sum of their covalent radii plus 0.1 Å, and hollows of different stacking aren't told apart. Wavenumbers are with the slab held still, so by the reduced mass the stretch of a bond to one of its atoms is too low, by up to about half where that atom is much the lighter.", "search": "The learned potential PET-MAD relaxed 64 starts, which were made by bringing the free molecule down onto the face, and as that could put its centre on the slab, 48 more that were docked. It then tried 32 changes to the lowest. Another learned potential relaxed 96 more starts. DFT relaxed 5 of the proposed structures.", "known_errors": ["Against 9 binding energies of H, O and small molecules on Ru, Rh and Ir, derived from measurements, the mean absolute error was 0.33 eV (29% of the mean size) in rev-vdW-DF2, 0.49 (43%) in r²SCAN+rVV10, 0.33 (29%) in optB88-vdW and 0.29 (25%) in RPBE. In rev-vdW-DF2, all of them were too strong. RPBE's error is mostly that of NH₃ and two alkanes, which it binds too weakly or not at all. In rev-vdW-DF2, 7 differences between them of over 0.2 eV (0.61 on average) were 25% off, and 100% had the right sign. So rev-vdW-DF2 missed our pass mark (0.2 eV and 25%, with differences under 50% off and 85% right in sign). Trends between faces are barely tested. No measured case had a halogen, a precursor or a large ligand, or was on Mo or a compound.", "In all 26 whole reactions that were checked against tabulated enthalpies (of metal halides, carbonyls and RuO₄), all four methods put the way from the gaseous precursor to the film too far uphill, by a mean 1.6 to 1.9 eV a molecule (47% to 57% of the mean size). Their spread doesn't show this error, and how it's shared among the steps is unknown.", "A random 75 early fragments were searched again, about three times as hard and from another seed. In rev-vdW-DF2 that found a state over 0.1 eV lower (3% of a mean formation energy) in 6 of them, by at most 0.8 eV. The larger ones among them had had about 50 to 65 starts on PET-MAD, where later ones have 112."], "first_starts_that_became_something_else_on_PET-MAD": {"IrCl(CO)2* + CO*": 18, "Ir(CO)2* + CO* + Cl*": 3, "Ir(CO)3* + Cl*": 1}, "adsorption_energy_eV": {"reaction": "IrCl(CO)3(g) → IrCl(CO)3*", "rev-vdW-DF2": -3.33, "r²SCAN+rVV10": -3.95, "optB88-vdW": -3.24, "RPBE": -1.56, "range": "2.39 eV, 79% of their mean size (0.71 eV without RPBE)", "signs": "agree"}, "formation_energy_eV": {"reaction": "Ir(solid) + 3 CH4(g) + 3 H2O(g) + HCl(g) → IrCl(CO)3* + 9.5 H2(g)", "rev-vdW-DF2": 2.99, "r²SCAN+rVV10": 3.24, "optB88-vdW": 2.68, "RPBE": 4.56, "range": "1.88 eV, 56% of their mean size (0.56 eV without RPBE)", "signs": "agree"}, "desorption": {"about": "Whole, by detailed balance with an ideal gas, assuming that every collision sticks with no barrier, on 15 sites a nm². It may react sooner. The adsorbate's atoms vibrate harmonically on a rigid slab, with imaginary modes and those under 50 cm⁻¹ raised to that, which understates the entropy of what is loosely bound.", "°C": [200, 300, 400], "rev-vdW-DF2_zero_point_change_on_adsorbing_eV": -0.01, "free_energy_of_adsorption_at_10_Pa_eV": {"rev-vdW-DF2": [-1.9, -1.61, -1.32], "r²SCAN+rVV10": [-2.52, -2.23, -1.95], "optB88-vdW": [-1.81, -1.52, -1.23], "RPBE": [-0.13, 0.16, 0.45]}, "log10_rate_constant_per_s": {"rev-vdW-DF2": [-16.6, -10.5, -6.3], "r²SCAN+rVV10": [-23.2, -16.0, -11.0], "optB88-vdW": [-15.6, -9.7, -5.6], "RPBE": [2.3, 5.0, 6.9], "range": [25.5, 21.0, 17.9], "range_without_RPBE": [7.6, 6.3, 5.4]}}, "in_rev-vdW-DF2": {"bonded": "Ir to 3 Ir; C to 1 Ir (×2); Cl to 1 Ir", "bonds_to_the_slab_Å": {"Ir1–Ir(s)": [2.56, 2.73, 2.78], "C2–Ir(s)": [1.87], "C6–Ir(s)": [1.95], "Cl8–Ir(s)": [2.47]}, "own_bonds_Å": {"Ir1–C2": 2.43, "C2–O3": 1.17, "Ir1–C4": 1.86, "C4–O5": 1.15, "Ir1–C6": 2.12, "C6–O7": 1.18, "Ir1–Cl8": 2.45}, "bader_charge_e": -0.4, "bader_charges_e": {"Ir1": 0.49, "C2": 0.87, "O3": -1.07, "C4": 0.99, "O5": -1.07, "C6": 0.82, "O7": -1.06, "Cl8": -0.35}, "work_function_eV": {"clean": 5.75, "with_it": 5.78}, "d_band_centre_of_the_bonded_atoms_when_clean_eV": -2.13, "largest_move_of_a_slab_atom_Å": 0.29, "wavenumbers_cm-1": "49 56 66 74 83 87 108 130 138 173 213 238 292 376 429 436 453 457 467 503 523 1813 1909 2023", "poses_and_their_eV_above_it_on_the_structures_mesh": [["Ir to 3 Ir; C to 1 Ir (×2); Cl to 1 Ir", 0.0], ["Ir to 3 Ir; C to 1 Ir; Cl to 1 Ir", 0.09], ["Ir to 3 Ir; C to 1 Ir (×2); Cl to 1 Ir", 0.1], ["Ir to 3 Ir; C to 1 Ir (×2); Cl to 1 Ir", 0.11]], "structure_Å": "Ir1 0.00 0.00 2.23; C2 -0.78 -2.29 2.00; O3 -1.02 -2.76 3.04; C4 0.46 1.45 3.30; O5 0.76 2.38 3.91; C6 -2.03 0.60 2.22; O7 -2.75 0.70 3.16; Cl8 2.09 -1.25 2.51; Ir(s) -0.49 -1.78 0.21; Ir(s) -1.86 0.71 0.28; Ir(s) 0.94 0.72 -0.04; Ir(s) 2.30 -1.70 0.09"}, "run_times": ["a search for a fragment's poses with the learned potential PET-MAD (104 atoms): 757 s on 16 vCPUs (AMD EPYC).", "relaxations with a learned potential, and not DFT (104 atoms): 12 s on one shared H100.", "rev-vdW-DF2 relaxation of a slab, 6 runs (96 to 104 atoms): 58 to 432 s each on 16 vCPUs (AMD EPYC, Intel Xeon).", "rev-vdW-DF2 single point on a slab, with a search for lower electronic states, 4 runs (96 to 104 atoms): 37 to 792 s each on 16 vCPUs (AMD EPYC).", "r²SCAN+rVV10 single point on a slab, with a search for lower electronic states, 2 runs (96 to 104 atoms): 276 to 340 s each on 16 vCPUs (AMD EPYC).", "optB88-vdW single point on a slab, with a search for lower electronic states, 2 runs (96 to 104 atoms): 70 to 117 s each on 16 vCPUs (AMD EPYC).", "RPBE single point on a slab, with a search for lower electronic states, 2 runs (96 to 104 atoms): 52 to 80 s each on 16 vCPUs (AMD EPYC).", "rev-vdW-DF2 force constants of an adsorbate by finite differences in the DFT code, 2 runs (104 atoms): 845 to 967 s each on 16 vCPUs (AMD EPYC)."]}